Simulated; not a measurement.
{"formula": "CaLaY2Bi4", "space_group": "P2/m", "property": "optical response and colour of a metal", "method": {"name": "r²SCAN+rVV10", "program": "dft", "known_error": "In our tests on 21 metals, its reflectance near 633 nm missed the measured one by 4 percentage points in the median, but by 19 to 28 in copper, TiN and AuAl₂, and in an earlier test by 38 in VN."}, "notes": ["The spectrum is that of independent particles, without local fields or spin–orbit coupling. The free electrons' damping isn't calculated, but taken as 0.1 eV. The transitions between bands are smeared by 0.1 eV, and their lifetimes, which would smooth peaks and dips, are left out.", "A reflectance is a flat surface's at normal incidence, and the colour is that of its mirror reflection in daylight. They and ε are means over polarisations. The film is free-standing and has that mean ε, and the sunlight is AM1.5G. The sphere is far smaller than the wavelength, and a value for a range is a mean over photon energy. The dip is the lowest clear local minimum from 390 to 750 nm, and its place is only rough.", "r²SCAN+rVV10 misplaces the f levels of La, so the transitions from or to them are unreliable.", "The lowest plasmon is taken as the first energy at which ε₁ rises through zero with an ε₂ under 2, or under 5 if that zero is sharp. The strongest peak of energy loss can lie far higher. Over 8 eV ε₁ often grazes zero, so the plasmon can be many eV wide, and another zero could have counted. Its energy hasn't been tested against measurement."], "values": {"unscreened_plasma_energy_of_free_electrons_eV": 2.7, "least_unscreened_plasma_energy_over_polarisations_eV": 2.43, "polarisation_of_plasmon_and_onset": "in the direction in which the crystal conducts best", "lowest_plasmon_eV": 12.97, "interband_onset_eV": null, "reflectance_percent": {"450 nm": 32, "550 nm": 34, "633 nm": 33, "650 nm": 33}, "permittivity_at_633_nm": {"ε1": 5.7, "ε2": 8.5}, "dip_in_reflectance": {"wavelength_nm": 480, "reflectance_percent": 31}, "interband_ε2": {"0.5 eV": 6.6, "0.75 eV": 22, "1 eV": 16, "1.25 eV": 13, "1.5 eV": 10, "2 eV": 8.4, "3 eV": 8.3, "5 eV": 8.9}, "colour_CIELAB": {"L*": 64, "a*": 0, "b*": 2, "C*": 2}, "sunlight_absorbed_by_an_opaque_piece_percent": 61, "daylight_through_a_10_nm_film_percent": 45, "width_of_hyperbolic_range_eV": 0.0, "absorption_of_a_small_sphere_in_water_um2_per_um3": {"400 to 700 nm": 13, "700 to 1350 nm": 8.7}, "mean_interband_ε2_from_800_to_2500_nm": 15}, "structure": {"cell": {"a": 7.808, "b": 4.53, "c": 7.934, "beta": 109.26}, "sites": [["Ca", "1a", 0, 0, 0], ["La", "1e", 0.5, 0.5, 0], ["Y", "1f", 0, 0.5, 0.5], ["Y", "1g", 0.5, 0, 0.5], ["Bi", "2m", 0.2436, 0, 0.7377], ["Bi", "2n", 0.2518, 0.5, 0.2612]], "relaxed_in": "r²SCAN+rVV10", "starting_structure": "a calculated one from the Alexandria database"}, "ground_state": {"method": "r²SCAN+rVV10", "program": "dft", "energy_above_hull_meV_per_atom": 41, "magnetic_order": "none"}, "notes_on_the_results": {"notes": ["The free electrons' plasma energy is 2.70 eV (2.8 at 9° from a, 2.8 along b and 2.4 nearly perpendicular to the ab plane). The plasmon is given for light polarised in the direction in which the crystal conducts best. That polarisation's ε₁ first rises through zero at 0.53 eV, but with an ε₂ of 11 that is too damped to count as a plasmon. The lowest zero that is sharp, or has little loss, is the plasmon at 12.97 eV.", "Up to 8 eV, the mean ε₂ of the transitions between bands has local peaks of 21 at 0.8 eV and 12 at 3.6 eV. For light polarised in the direction in which the crystal conducts best, the ε₂ of the transitions between bands is already over 1 at 0.3 eV, the lowest energy that is looked at, so no onset is given. A clear window, in which it stays under 1 just above the plasmon, is looked for only where the plasmon lies under 5 eV.", "The absorption of a small sphere of it in water has no strong, clear peak between 0.5 and 5 eV, but rises to 55 μm² per μm³ by 5 eV. The sphere's plasmon needs ε₁ near −3.5 and a small ε₂.", "From 4.25 eV to 4.72 eV, ε₁ is negative for one polarisation and positive for another, and that is the widest of several such stretches. But to count as hyperbolic it has to be larger in size than ε₂ in both, and no such range is 0.05 eV wide. Within that stretch it comes nearest at 4.62 eV, where ε is −0.69 + 9.3i at 27° from a and 0.79 + 11i at 46° from c."]}, "run_times": {"this_property": ["r²SCAN+rVV10 single point with independent-particle optics (8 atoms, 240 k-points, 120-point k-mesh for the optics, 150 bands, k·p interpolation between the k-points): 37 s on 16 vCPUs (AMD EPYC)."]}}